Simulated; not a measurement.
{"property": "capture of carriers at a defect's level", "host": "3C-SiC", "formula": "SiC", "space_group": "F-43m", "defect": "B on a site of C", "symbol": "B_C", "level": "(0/-1)", "series": ["Capture at the levels of B_C in 3C-SiC", "Capture at the (0/-1) level of B_C in 3C-SiC, alone and with a neighbouring defect", "Capture at the (0/-1) level of defects on a site of C in 3C-SiC", "Capture at the (0/-1) level of B on a group-IV site, in several hosts"], "method": "Every value is calculated by DFT, and not measured, in our plane-wave PAW DFT code. Each is under its method's name: the screened hybrid HSE06; DD-r²SCAN, which is r²SCAN with a share of 1/ε∞ = 0.153 of unscreened exact exchange; the middle-range hybrid HISS; or plain r²SCAN, whose gap is too narrow. The cell has 216 sites, on r²SCAN's lattice, with a shifted 2×2×2 k-mesh and smooth cutoffs centred on 390 eV (HSE06, DD-r²SCAN, HISS and r²SCAN). Each charge's start came from a search of many sites, shapes and spins in r²SCAN and HSE06, on an earlier build. HSE06 relaxed those starts. To find two states that a downhill path joins, one charge's structure is then given the other charge and relaxed. Each method relaxed both states at those spins, and followed each along the line through the minima, with closed shells kept unpolarised. Lower electronic states were searched for at both minima's structures, and not at the other points. The points take a looser SCF tolerance than the default, which moved a test's energy by under 0.2 meV. Where the carrier leaves its orbital on the defect, the difference of the two curves is extended as a straight line. Levels have Kumagai and Oba's correction (Phys. Rev. B 89, 195205), and count from that method's own band edges. The ions beyond the cell are added, as a second vibration that a point charge displaces, to the relaxation energies, Huang–Rhys factors, light, barriers and cross-sections. Cross-sections follow Alkauskas, Yan and Van de Walle (Phys. Rev. B 90, 075202), on each method's anharmonic curves. All take HSE06's electron–phonon coupling with the bands within 26 meV of the edge, uncorrected for the cell's charge, and a point charge's Sommerfeld factor at HSE06's harmonic mean mass. That analysis is by our own code. There is no spin–orbit coupling, dispersion term, vibrational entropy or narrowing of the gap by vibrations.", "lab_check": {"result": "This kind missed most of the marks that were set before it was compared with measurements. Only its levels passed. The figures are HSE06's, mostly for Si, Ge and GaN, and no gate oxide or silicon nitride was checked.", "levels": "Passed in HSE06 and DD-r²SCAN, and missed in the other two. 55 of 57 were found, and missed by 0.13 eV on average (10% of the gap), and by up to 0.67. DD-r²SCAN's missed by 0.13, HISS's by 0.18 and r²SCAN's by 0.28. Differences within a host missed by 0.14 eV, which is 90% of their mean size, though those over 0.2 eV had the right sign in 93% of pairs. The only three in oxides (Ga₂O₃ and ZnO) were all about 0.4 eV too shallow (34 to 71% of their depth). HSE06's gaps of GaN and AlN are 8% too narrow, and the other hybrids' 5 to 16% too wide. Oxides' gaps may be further off.", "relaxation_energies": "Missed. 20 were too large by 0.17 eV on average (53% of the measured mean), as an offset and not a factor, and the other hybrids' were larger still. In GaN about 0.07 eV of that comes from how the measured ones are defined. Changes within a host were good to 28%, and those over 0.1 eV had the right sign in 96% of pairs. Ten phonon energies were 37% too low, largely as they leave out the ions beyond the cell.", "light": "Missed. All 16 energies were too low, by 0.45 eV on average (17%; DD-r²SCAN's missed by 12% and HISS's by 11%) and by up to 1.3 in ZnO, though changes over 0.2 eV within a host all had the right sign. Ten widths in GaN were within 11% on average, but their order was unreliable.", "cross_sections": "Missed badly. 30 of 44 got a value. The 16 that release under three times their relaxation energy were off by a median factor of 10, and by up to 10⁵. The other 14 were off by a median factor of about 6,000, and by up to 10¹⁰ or more, nearly all too low, as were all 7 at attractive centres.", "barriers": "Missed. The cross-sections' own had a value for only 11, which missed by 0.02 eV on average, or as much as their size. Of the 16 classical barriers on the curves, 8 were under 0.1 eV, and the rest were 0.12 to 2.3 eV. So a high barrier or a small cross-section here doesn't show that the real capture is slow."}, "known_error": "A random sample, of 69 levels of 25 defects, was repeated in HSE06 in a cell about twice as large, at one k-point. In gaps over 2 eV the levels moved by 0.3% of the gap on average, the relaxation energies by 1.5% of their mean and the barriers by 5% of theirs. In narrower gaps those were 1.3%, 7% and 27%, the last mostly in a few cases. Cross-sections typically moved under twofold, but at worst by over 10⁵ (in Ge). By the later, fuller set of those repeats, about one in nine distances between the minima, and one in seven Huang–Rhys factors, moved by 10% or more. Searching 26 crossings in all coordinates changed their barriers by about 20% of their mean, and lowered 5 by over 0.1 eV. In a small cell, VASP's HSE06 repeated 172 sums of the two relaxation energies to 0.3% of their mean in the wider gaps, and to 0.5% in the narrower. In one more it ended in another electronic state, and was 55% higher. A barrier that rests on an extended curve is rough. Searching 61 defects again, with three times the random moves, found a lower state at 7 of their 183 stable charges (4%).", "definitions": "Q is the mass-weighted distance along the straight line from the higher charge's minimum (x = 0) to the lower's (x = 1). A charge's relaxation energy is its energy at the other's structure above its own minimum. Its phonon energy is from the cell's curvature along Q about that minimum, and its Huang–Rhys factor counts the phonons in its relaxation. A barrier on the curves is the least classical energy at which the two states meet, with the carrier at its band's edge. Tunnelling or a crossing off the line can make a real activation energy far lower, and a repulsive centre's field adds to it. Marcus's is (released − λ)²/4λ, for the mean relaxation energy λ, where the two are within twofold. A capture is inverted if it releases more than the final charge's relaxation energy. Light's energies are vertical ones, between the level and that band's edge. They're given where they lie in the gap and both charges keep the carrier on the defect, and don't show that it glows. A width is at half height, for a Gaussian. It takes one vibration along the line for all those in the cell, and so is narrower than they would give wherever soft and stiff ones both take part. A cross-section is for direct capture by many phonons alone, into one final structure, and is the coefficient over √(3kT/m), with the density-of-states mass. It leaves out capture through excited or hydrogen-like states, other vibrations, Auger capture and light, so a real one can be far larger. The carrier is taken to be in its band, though many oxides trap holes by themselves. A host's atom between the sites, with an empty site beside it, has sometimes just swung aside by about 1 Å, with its bonds whole. A small v is a vacancy.", "notes_with_values_in_HSE06_unless_they_name_another_method": ["Some of these results are doubtful; see the notes after them."], "band_gap_eV": {"HSE06": 2.23, "DD-r²SCAN": 2.6, "HISS": 2.75, "r²SCAN": 1.72}, "level_above_valence_band_eV": {"HSE06": 0.67, "DD-r²SCAN": 0.82, "HISS": 0.9, "r²SCAN": 0.41}, "distance_between_the_minima_u½Å": {"HSE06": 0.76, "DD-r²SCAN": 0.77, "HISS": 0.83, "r²SCAN": 0.71}, "longest_move_of_an_atom_Å": {"HSE06": 0.07, "DD-r²SCAN": 0.08, "HISS": 0.08, "r²SCAN": 0.06}, "part_of_each_relaxation_energy_from_ions_beyond_the_cell_eV": 0.08, "states": [{"charge": 0, "net_spin_μB": 1, "structure_in_HSE06": "One B lies on a 4-fold site of C, with 4 Si at 1.93 to 2.04 Å.", "relaxation_is_a_rough_one_from_an_extended_curve_in": "r²SCAN", "relaxation_energy_eV": {"HSE06": 0.34, "DD-r²SCAN": 0.36, "HISS": 0.46, "r²SCAN": 0.25}, "phonon_energy_meV": {"HSE06": 63, "DD-r²SCAN": 64, "HISS": 67, "r²SCAN": 53}, "Huang_Rhys_factor": {"HSE06": 4.8, "DD-r²SCAN": 5.0, "HISS": 6.3, "r²SCAN": 3.9}}, {"charge": -1, "net_spin_μB": 0, "structure_in_HSE06": "One B lies on a 4-fold site of C, with 4 Si at 1.91 Å.", "relaxation_energy_eV": {"HSE06": 0.43, "DD-r²SCAN": 0.45, "HISS": 0.54, "r²SCAN": 0.32}, "phonon_energy_meV": {"HSE06": 74, "DD-r²SCAN": 75, "HISS": 77, "r²SCAN": 65}, "Huang_Rhys_factor": {"HSE06": 5.4, "DD-r²SCAN": 5.6, "HISS": 6.6, "r²SCAN": 4.4}}], "electron_capture": {"reaction": "B_C(0) + e⁻ → B_C(-1)", "centre": "neutral", "energy_released_eV": {"HSE06": 1.56, "DD-r²SCAN": 1.78, "HISS": 1.85, "r²SCAN": 1.31}, "Marcus's_barrier_eV": {"HSE06": 0.88, "DD-r²SCAN": 1.17, "HISS": 0.93, "r²SCAN": 0.92}, "emitted_light_eV": {"HSE06": 1.13, "DD-r²SCAN": 1.33, "HISS": 1.32, "r²SCAN": 0.99}, "its_width_at_0_K_eV": {"HSE06": 0.45, "DD-r²SCAN": 0.46, "HISS": 0.5, "r²SCAN": 0.4}, "absorbed_light_that_frees_the_carrier_eV": {"HSE06": 1.9, "DD-r²SCAN": 2.14, "HISS": 2.31}, "doubts_on_the_cross_section": "In HSE06 the capture releases over three times its relaxation energy, where one vibration gives far too little, and other routes usually take over.", "direct_multiphonon_cross_section_at_300_K_cm²": {"HSE06": 2.1e-21, "DD-r²SCAN": 1.9e-22, "HISS": 5e-22, "r²SCAN": 4.9e-21}, "its_range_among_the_hybrids_in_decades": 1.0, "in_HSE06": {"coupling_eV_per_u½Å": 0.0063, "coupling_taken_at": "B_C(0)", "Sommerfeld_factor_at_300_K": 1.0, "coefficient_at_300_K_cm³_per_s": 4.4e-14, "cross_section_cm²": {"150 K": 1.5e-21, "450 K": 4.9e-21}, "its_activation_energy_near_300_K_eV": 0.04}}, "hole_capture": {"reaction": "B_C(-1) + h⁺ → B_C(0)", "centre": "attractive", "energy_released_eV": {"HSE06": 0.67, "DD-r²SCAN": 0.82, "HISS": 0.9, "r²SCAN": 0.41}, "barrier_rests_on_an_extended_curve_in": "HSE06, DD-r²SCAN, HISS and r²SCAN", "barrier_on_the_curves_eV": {"HSE06": 0.08, "r²SCAN": 0.03}, "Marcus's_barrier_eV": {"HSE06": 0.05, "DD-r²SCAN": 0.11, "HISS": 0.08, "r²SCAN": 0.01}, "emitted_light_eV": {"HSE06": 0.33, "DD-r²SCAN": 0.47, "HISS": 0.45}, "absorbed_light_that_frees_the_carrier_eV": {"HSE06": 1.1, "DD-r²SCAN": 1.27, "HISS": 1.44, "r²SCAN": 0.73}, "doubts_on_the_cross_section": "A value over 2.5e-14 cm² passes what s-wave scattering allows at 300 K, so it only shows that the capture is very fast.", "direct_multiphonon_cross_section_at_300_K_cm²": {"HSE06": 1.1e-13, "DD-r²SCAN": 4.1e-14, "HISS": 5.3e-14, "r²SCAN": 2.3e-13}, "its_range_among_the_hybrids_in_decades": 0.4, "in_HSE06": {"coupling_eV_per_u½Å": 0.093, "coupling_taken_at": "B_C(0)", "Sommerfeld_factor_at_300_K": 11.0, "coefficient_at_300_K_cm³_per_s": 9.9e-07, "cross_section_cm²": {"150 K": 2.1e-13, "450 K": 8.4e-14}, "its_activation_energy_near_300_K_eV": -0.02}}, "agreement_between_methods": {"the_level_lies": {"in the gap's lower half": "HSE06, DD-r²SCAN, HISS and r²SCAN"}, "the_lower_barrier_on_the_curves_is": {"the hole's": "HSE06, DD-r²SCAN, HISS and r²SCAN"}, "the_electron's_capture_is": {"inverted": "HSE06, DD-r²SCAN, HISS and r²SCAN"}, "the_hole's_capture_is": {"inverted": "HSE06, DD-r²SCAN, HISS and r²SCAN"}, "range_of_λ_among_the_hybrids_as_percent_of_its_mean": 25}, "atoms_in_HSE06": {"orbital_that_takes_the_carrier": "By Löwdin's projections at x = 0.5 and one k-point, which can make like atoms differ, it has 31% on B1 (mostly p) and 14% on Si4 (mostly p), and 4% on the half of the atoms that is furthest from the defect.", "bonds_and_near_distances_that_change_most_Å_from_0_to_-1": ["Si4–B1 2.038 → 1.910", "Si5–C4 1.898 → 1.865", "Si6–C5 1.898 → 1.865", "Si7–C6 1.897 → 1.865", "C6–Si4 1.873 → 1.904", "Si4–C5 1.873 → 1.904"], "columns": "atom | place at x = 0, in Å from the defect's middle | move to x = 1, in Å | moments at x = 0 and 1, in μB | Bader charges likewise", "nearest_atoms": ["B1 | 0.00 0.00 0.00 | -0.04 0.04 0.04 | 0.25 0.00 | -2.43 -2.84", "Si1 | 1.07 -1.07 1.20 | -0.01 0.01 -0.05 | 0.04 0.00 | 2.71 2.69", "Si2 | 1.07 1.20 -1.07 | -0.01 -0.05 0.01 | 0.04 0.00 | 2.71 2.69", "Si3 | -1.20 -1.07 -1.07 | 0.05 0.01 0.01 | 0.04 0.00 | 2.71 2.69", "Si4 | -1.18 1.18 1.18 | 0.03 -0.03 -0.03 | 0.16 0.00 | 2.60 2.69", "C1 | -0.05 -2.15 -2.15 | 0.00 -0.01 -0.01 | 0.04 0.00 | -2.81 -2.86", "C2 | 2.15 0.05 -2.15 | 0.01 0.00 -0.01 | 0.04 0.00 | -2.81 -2.86", "C3 | 2.15 -2.15 0.05 | 0.01 -0.01 0.00 | 0.04 0.00 | -2.81 -2.86", "C4 | -0.03 2.22 2.22 | -0.01 0.02 0.02 | 0.04 0.00 | -2.82 -2.86", "C5 | -2.23 0.03 2.22 | -0.02 0.01 0.02 | 0.04 0.00 | -2.82 -2.86", "C6 | -2.23 2.23 0.03 | -0.02 0.02 0.01 | 0.04 0.00 | -2.82 -2.86", "Si5 | -1.13 3.32 3.32 | 0.00 0.00 0.00 | 0.01 0.00 | 2.85 2.86", "Si6 | -3.32 1.13 3.32 | 0.00 0.00 0.00 | 0.01 0.00 | 2.85 2.86", "Si7 | -3.32 3.32 1.13 | 0.00 0.00 0.00 | 0.01 0.00 | 2.85 2.86"]}, "curves_in_HSE06": {"columns": "x | Q in u½Å | the cell's energy in eV above its own minimum, of B_C(0) | of B_C(-1). Brackets mark a point that the curve leaves out, as one charge's electrons are changing their state there or before it, and a dash one that wasn't obtained.", "points": ["-3.13 | -2.38 | 2.587 | (4.848)", "-2.27 | -1.73 | 1.392 | 3.277", "-1.48 | -1.12 | 0.595 | 1.971", "-0.71 | -0.54 | 0.140 | 0.986", "0.00 | 0.00 | 0.000 | 0.351", "0.25 | 0.19 | 0.017 | 0.201", "0.50 | 0.38 | 0.069 | 0.091", "0.75 | 0.57 | 0.154 | 0.023", "1.00 | 0.76 | (0.262) | 0.000", "1.62 | 1.23 | (0.520) | 0.150", "2.23 | 1.69 | – | 0.618", "2.82 | 2.14 | – | 1.421", "3.40 | 2.58 | – | 2.627"]}, "host_crystal": {"primitive_cell_Å": ["2.1783 -2.1783 0.0000", "-2.1783 0.0000 -2.1783", "2.1783 2.1783 0.0000"], "supercell_matrix": [[-3, 0, 3], [-3, 0, -3], [-3, -6, -3]], "nearest_image_Å": 13.1, "means_over_directions_in_r²SCAN": {"optical_permittivity": 6.55, "static_permittivity": 9.86, "mean_longitudinal_optical_phonon_meV": 121}, "masses_of_one_band_and_valley_in_HSE06": {"electron": {"density_of_states": 0.32, "harmonic_mean": 0.28}, "hole": {"density_of_states": 1.7, "harmonic_mean": 0.46}}}, "notes_on_the_results": {"notes_with_values_in_HSE06_unless_they_name_another_method": ["In HSE06 and DD-r²SCAN the carrier changes its orbital on the defect between the minima. The curves keep to one orbital, so barriers beyond that change are less sure."]}, "run_times": ["HSE06 relaxation and search for lower electronic states in our DFT code, 3 runs (216 atoms): 26 to 44 s each on one H100.", "HSE06 in our DFT code: both charges' relaxations, the points of both curves, and the searches for lower electronic states (216 atoms): 294 s on one H100.", "HSE06 relaxation of the perfect supercell, and band edges in the primitive cell, in our DFT code (216 atoms): 14 s on one H200.", "HSE06 electron–phonon couplings with the band edges in our DFT code (216 atoms): 104 s on one H100.", "DD-r²SCAN in our DFT code: both charges' relaxations, the points of both curves, and the searches for lower electronic states (216 atoms): 334 s on one H100.", "DD-r²SCAN relaxation of the perfect supercell, and band edges in the primitive cell, in our DFT code (216 atoms): 19 s on one H200.", "HISS in our DFT code: both charges' relaxations, the points of both curves, and the searches for lower electronic states (216 atoms): 328 s on one H100.", "HISS relaxation of the perfect supercell, and band edges in the primitive cell, in our DFT code (216 atoms): 27 s on one H200.", "r²SCAN in our DFT code: both charges' relaxations, the points of both curves, and the searches for lower electronic states (216 atoms): 1,134 s on 32 vCPUs (AMD EPYC).", "r²SCAN relaxation of the perfect supercell, and band edges in the primitive cell, in our DFT code (216 atoms): 22 s on 32 vCPUs (AMD EPYC)."]}